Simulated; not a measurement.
{"formula": "MgHgTe2", "space_group": "I-42d", "property": "Seebeck coefficient against doping and temperature", "of": {"carriers": "electrons"}, "method": {"name": "Boltzmann equation at a constant relaxation time, on HSE06's bands with spin–orbit coupling, as our own script fitted them to its levels and r²SCAN's", "program": "The DFT code and BoltzTraP2 26.3.1", "known_error": "In our only tests with gaps over 1 eV in r²SCAN, on three oxides and TiCoSb, whose gaps reach 2.2 eV, it fell short of all 14 measured coefficients, typically by a third."}, "notes": ["BoltzTraP2 interpolated the bands from 126 k-points that symmetry leaves distinct, and misses further points near the edges by about 1 meV.", "Each mass is that of one parabolic band with as many electrons and the same conductivity or Seebeck coefficient.", "The values without an axis are for grains of all orientations side by side.", "While one sign of carrier conducts, the coefficient depends on how the relaxation time changes with energy, and not on its length. The second set of values has scattering in proportion to the density of states, which in doped crystals missed measurements by more, nearly always falling short, and sometimes had the wrong sign.", "Doping only moves the Fermi level in the static crystal's bands, which is crude at 10²¹ per cm³. Phonon drag and polarons are left out, and whether the crystal can be so doped or so heated isn't calculated.", "The remaining notes are on the crystal's structure and ground state.", "The gap in r²SCAN+rVV10 is typically 20 to 30% too narrow, by our tests.", "With spin–orbit coupling a gap in r²SCAN+rVV10 is usually too narrow, so it needn't be nearer the real one than the gap without."], "caution": "Some of these results are doubtful; see the notes after them.", "structure": {"cell": {"a": 6.464, "c": 13.029}, "sites": [["Mg", "4a", 0, 0, 0], ["Hg", "4b", 0, 0, 0.5], ["Te", "8d", 0.2431, 0.25, 0.125]], "relaxed_in": "r²SCAN+rVV10", "starting_structure": "a calculated one from the Alexandria database"}, "values": {"net_doping_per_cm3": [1e+18, 1e+19, 1e+20, 1e+21], "seebeck_coefficient_microvolt_per_K": {"300 K": [-230, -81, -22, null], "600 K": [-322, -146, -47, null], "900 K": [-380, -196, -77, null]}, "seebeck_coefficient_with_scattering_by_density_of_states_microvolt_per_K": {"300 K": [-179, -45, 1, null], "600 K": [-262, -92, 1, null], "900 K": [-314, -131, -5, null]}, "seebeck_coefficient_by_axis_microvolt_per_K": {"a": {"300 K": [-230, -82, -23, null], "600 K": [-322, -146, -48, null], "900 K": [-381, -197, -81, null]}, "c": {"300 K": [-230, -81, -21, null], "600 K": [-321, -145, -43, null], "900 K": [-378, -193, -68, null]}}, "conductivity_over_relaxation_time_1e18_per_ohm_m_s": {"300 K": [0.21, 1.9, 12, null], "600 K": [0.19, 1.7, 11, null], "900 K": [0.17, 1.6, 11, null]}, "conductivity_over_relaxation_time_by_axis_1e18_per_ohm_m_s": {"a": {"300 K": [0.21, 1.9, 12, null], "600 K": [0.19, 1.8, 12, null], "900 K": [0.17, 1.6, 11, null]}, "c": {"300 K": [0.2, 1.8, 11, null], "600 K": [0.18, 1.7, 11, null], "900 K": [0.16, 1.5, 9.8, null]}}, "undoped_seebeck_coefficient_microvolt_per_K": {"900 K": -477}, "undoped_seebeck_coefficient_with_scattering_by_density_of_states_microvolt_per_K": {"900 K": -756}, "undoped_seebeck_coefficient_by_axis_microvolt_per_K": {"a": {"900 K": -487}, "c": {"900 K": -457}}, "undoped_conductivity_over_relaxation_time_1e18_per_ohm_m_s": {"900 K": 0.00097}, "undoped_conductivity_over_relaxation_time_by_axis_1e18_per_ohm_m_s": {"a": {"900 K": 0.00098}, "c": {"900 K": 0.00094}}, "undoped_carriers_of_each_sign_per_cm3": {"900 K": 4600000000000000.0}, "fermi_level_above_the_conduction_band_bottom_eV": {"300 K": [0.01, 0.12, 0.45, null], "600 K": [-0.06, 0.1, 0.44, null], "900 K": [-0.15, 0.06, 0.41, null]}, "conductivity_mass_in_electron_masses": {"300 K": [0.13, 0.15, 0.24, null], "600 K": [0.15, 0.16, 0.25, null], "900 K": [0.17, 0.18, 0.26, null]}, "seebeck_mass_in_electron_masses": {"300 K": [0.12, 0.13, 0.16, null], "600 K": [0.13, 0.14, 0.17, null], "900 K": [0.14, 0.14, 0.19, null]}, "highest_power_factor_over_relaxation_time_1e10_W_per_m_K2_s": {"300 K": 1.4, "600 K": 3.7, "900 K": 7.3}, "doping_at_that_power_factor_per_cm3": {"300 K": 4e+18, "600 K": 1e+19, "900 K": 2e+20}, "seebeck_coefficient_at_that_power_factor_microvolt_per_K": {"300 K": -133, "600 K": -136, "900 K": -71}, "with_a_coefficient_of_at_least_100_microvolt_per_K": {"highest_power_factor_over_relaxation_time_1e10_W_per_m_K2_s": {"900 K": 6.6}, "doping_at_that_power_factor_per_cm3": {"900 K": 3e+19}, "seebeck_coefficient_at_that_power_factor_microvolt_per_K": {"900 K": -135}}, "gap_of_these_bands_eV": 1.37}, "ground_state": {"method": "r²SCAN+rVV10", "program": "dft", "energy_above_hull_meV_per_atom": 15, "magnetic_order": "none"}, "notes_on_the_results": {"notes": ["The bands are r²SCAN's, corrected by a fit to HSE06's own levels at 35 k-points. Near the edges the fit misses a point that is left out of it by about 2 meV, on average.", "The bands have a gap of 1.37 eV, against a gap of 1.05 eV in r²SCAN with spin–orbit coupling.", "Within 0.3 eV of their bottom, the conduction bands have minima at Γ (one valley).", "The undoped values hang on the gap, and the coefficient above all on the assumption that electrons and holes have the same relaxation time. At 900 K they hold only for a perfect crystal, since a real one's defects can outnumber so few carriers. At 300 and 600 K the gap is too wide for the sums to give them.", "A null Seebeck coefficient at one doping is where the Fermi level would lie over 0.5 eV beyond the gap, which wasn't calculated.", "The highest power factor is sought among the dopings of 10¹⁷ to 10²¹ per cm³ that give the coefficient the carriers' own sign, and leave the Fermi level within 0.5 eV of the gap. At 900 K it is still rising at one of those limits. At 900 K its coefficient is under 100 μV/K in size, so the carriers' own conduction of heat would leave a poor thermoelectric."]}, "run_times": {"this_property": ["r²SCAN single point, 2 runs (8 atoms): 9 s (32 k-points) and 13 s (147 k-points) on 4 vCPUs (AMD EPYC).", "r²SCAN single point with band energies, 2 runs (8 atoms, 32 k-points): 9 s (bands at 3 k-points) and 13 s (bands at 39 k-points) on 4 vCPUs (AMD EPYC).", "r²SCAN+SOC single point with band energies, 4 runs (8 atoms, 32 k-points): from 13 s (bands at 17 k-points) to 30 s (bands at 70 k-points) on 16 vCPUs (AMD EPYC), summing to 79 s.", "r²SCAN+SOC single point with band energies (8 atoms, 32 k-points, bands at 5 k-points): 21 s on 4 vCPUs (AMD EPYC).", "Gaussian-process model of a hybrid's correction to the bands, 3 runs: 1 to 2 s each on 4 vCPUs (AMD EPYC), summing to 5 s.", "HSE06+SOC single point with band energies, 2 runs (8 atoms, 16 k-points, light settings): 2.8 min (bands at 12 k-points) and 3.1 min (bands at 18 k-points) on 16 vCPUs (AMD EPYC).", "BoltzTraP2, band interpolation and Boltzmann transport (8 atoms, 12 bands, 126 irreducible k-points): 7 s on 4 vCPUs (AMD EPYC).", "BoltzTraP2, band interpolation and search for valleys (8 atoms, 12 bands, 126 irreducible k-points): 6 s on 4 vCPUs (AMD EPYC).", "Together these used 2.0 vCPU-hours."]}}